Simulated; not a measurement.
{"formula": "Dy4FeGa12", "space_group": "Im-3m", "property": "electric field gradients and quadrupole couplings", "method": {"name": "r²SCAN", "program": "our DFT code", "known_error": "In our tests on 74 crystals, none a known magnet or with a U, 83 quadrupole couplings lay typically 10% from the measured ones, but small ones can be far off, and in four salts with nearly degenerate d orbitals Fe's Mössbauer splittings were mostly 1.6 to 3 times too large."}, "notes": ["The gradients are for atoms at rest. Vzz is the tensor's principal value of largest size. A coupling is the size of eQVzz/h, for the isotope's tabulated quadrupole moment Q (Stone, IAEA, INDC(NDS)-0833, 2021). A site's number counts its element's sites in the structure's order.", "The gradients are those of the magnetic state, whose order, uneven filling of the orbitals or slight distortion can give a site a gradient or an asymmetry that the structure's symmetry forbids. Where it makes a site's atoms differ, the largest is given. An NQR line leaves out the hyperfine field of that order, which would split it.", "In our tests on five metals of lanthanides with 4f in the core, each relaxed in both codes, our DFT code's and VASP's gradients at atoms other than the lanthanide and Pt differed by up to a quarter, and small ones and their asymmetries by more.", "Any hyperfine field from the 4f moments of Dy is left out.", "The remaining notes are on the crystal's structure and ground state.", "Dy is calculated as trivalent, with its 4f electrons held in the core, so their moment and levels are left out. Its PAW file is pslibrary's, regenerated with an added f projector that was set by agreement with VASP.", "r²SCAN puts the magnetic metals Cr, Fe and Co too low in energy beside many of their compounds, so one that has been made can seem unstable, most of all where that element is among its competing phases.", "r²SCAN can give a metal moments that are too large, or that the real one lacks, and can choose the wrong order."], "caution": "Some of these results are doubtful; see the notes after them.", "values": {"sites": {"Dy": {"Vzz_1e21_V_per_m2": null}, "Fe": {"Vzz_1e21_V_per_m2": 0.0}, "Ga1": {"Vzz_1e21_V_per_m2": 6.53, "asymmetry": 0.0, "Vzz_axis": "along ⟨100⟩", "isotope": "69Ga", "quadrupole_coupling_size_MHz": 27.0, "highest_NQR_line_MHz": 13.5}, "Ga2": {"Vzz_1e21_V_per_m2": -0.51, "asymmetry": 0.0, "Vzz_axis": "along ⟨100⟩ (towards a neighbouring Fe)", "isotope": "69Ga", "quadrupole_coupling_size_MHz": 2.11, "highest_NQR_line_MHz": 1.05}}}, "structure": {"cell": {"a": 8.526}, "sites": [["Dy", "8c", 0.25, 0.25, 0.25], ["Fe", "2a", 0, 0, 0], ["Ga", "12d", 0.25, 0, 0.5], ["Ga", "12e", 0.2895, 0, 0]], "relaxed_in": "r²SCAN", "starting_structure": "a measured one from the Crystallography Open Database"}, "ground_state": {"method": "r²SCAN", "program": "our DFT code", "energy_above_hull_meV_per_atom": 5, "magnetic_order_without_4f_moments": "ferromagnetic"}, "notes_on_the_results": {"notes": ["In 10²¹ V/m², Vzz comes out as +5.31 (asymmetry 0.00) at Dy. That isn't given as a value, since the 4f electrons are frozen as a round shell, which leaves out their own gradient.", "At Ga2, a coarser mesh of k-points changes the gradient by 22%.", "By Löwdin's projections, Ga1's p orbital along the axis of Vzz holds 0.58 electrons, and the two across it 0.73 each on average; Ga2's p orbital along the axis of Vzz holds 0.72 electrons, and the two across it 0.72 each on average. These counts move charge from anions to cations, so they compare only between sites with like neighbours, and to about 0.03 electron. In our tests an imbalance of under 0.2 electron followed the gradient poorly."]}, "run_times": {"this_property": ["Our DFT code, r²SCAN single point with electric field gradients, 2 runs (17 atoms, spin-polarised): 20 s (7×7×7 k-mesh) and 35 s (9×9×9 k-mesh) on 16 vCPUs (AMD EPYC).", "Our DFT code, r²SCAN single point (17 atoms, 256 k-points, spin-polarised): 32 s on 16 vCPUs (AMD EPYC).", "Together these used 23 vCPU-minutes."]}}